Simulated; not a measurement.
{"formula": "CrPS4", "space_group": "P-1", "property": "altermagnetism and spin splitting", "method": {"name": "r²SCAN+rVV10", "program": "dft", "known_error": "Its classing of a given order agreed with a second analysis for all 137 antiferromagnets in our tests, so it is as sure as the calculated order and structure."}, "notes": ["The remaining notes are on the crystal's structure and ground state.", "Without a U, the gap in r²SCAN+rVV10 of a compound with moments on an open d shell can be several times too narrow.", "r²SCAN+rVV10 can choose the wrong magnetic order, or give one to a crystal that really has none."], "structure": {"cell": {"a": 5.846, "b": 6.639, "c": 6.848, "alpha": 85.11, "beta": 80.77, "gamma": 89.89}, "sites": [["Cr", "2i", 0.2273, 0.3811, 0.1218], ["P", "2i", 0.2915, 0.7191, 0.7781], ["S", "2i", 0.0601, 0.7358, 0.5916], ["S", "2i", 0.0755, 0.7237, 0.0529], ["S", "2i", 0.4375, 0.0917, 0.247], ["S", "2i", 0.4524, 0.4377, 0.7838]], "relaxed_in": "r²SCAN+rVV10", "starting_structure": "a calculated one from the Alexandria database"}, "values": {"is_altermagnet": false, "largest_spin_moment_within_a_sphere_μB": 2.78}, "measured": ["Measured on CrPS4 (C2/m): ordered moment 2.8 μB (for Cr, 3 K, neutron powder diffraction).", "Measured on CrPS4 (C2/m): ordered moment 2.8 μB (for Cr, give or take 0.1, at 3 K, by neutron diffraction, on a powder)."], "ground_state": {"method": "r²SCAN+rVV10", "program": "dft", "energy_above_hull_meV_per_atom": 48, "magnetic_order": "antiferromagnetic"}, "notes_on_the_results": {"notes": ["In the calculated order, spins are parallel out to 3.65 Å, and opposed in all of the Cr–Cr pairs at 5.77 Å and in none at 5.85 Å. The real crystal's pattern can be another.", "It isn't an altermagnet, since a translation takes one spin's atoms to the other's, which makes the two spins' bands the same at every k-point. None of the orders that were searched is one.", "The remaining notes are on the crystal's structure and ground state.", "The crystal lies 48 meV per atom above another structure of this formula, in space group C2/m."]}}